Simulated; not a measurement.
{"formula": "Cs2LiScI6", "space_group": "P-3m1", "property": "dielectric response", "method": {"name": "r²SCAN perturbation theory for the field, and r²SCAN+rVV10 finite displacements for the vibrations, at 0 K", "program": "dft", "known_error": "In our tests against measurements, in r²SCAN, electronic permittivities under 5, in transition metals' compounds, were typically 10% off (4 crystals), and static ones under 20 were 4% off (85, mostly measured at room temperature)."}, "notes": ["The indices and the reflectance, at normal incidence, hold well below the gap and above the vibrations, and the polarisability is by Clausius and Mossotti's relation. A single permittivity is a mean over directions, and the single index and the reflectance follow from the mean electronic permittivity. The principal indices are listed lowest first, and the birefringence is their spread.", "Tensors have x along a and y in the plane of a and b, and a Born tensor is that of the atom at its site's listed position, with a row for each direction of the field.", "The listed frequencies are harmonic, at Γ and transverse, with each degenerate set given once. Stability away from Γ wasn't calculated.", "The values leave out spin–orbit coupling.", "The remaining notes are on the crystal's structure and ground state.", "The gap of a halide in r²SCAN+rVV10 is typically 25 to 35% too narrow, by our tests."], "values": {"static_permittivity": 8.39, "electronic_permittivity": 3.84, "ionic_permittivity": 4.56, "refractive_index": 1.96, "principal_refractive_indices": [1.953, 1.953, 1.973], "birefringence": 0.02, "reflectance_below_the_gap": 0.105, "electronic_polarisability_Å3_per_formula_unit": 46.1, "static_permittivity_tensor": [[7.81, 0, 0], [0, 7.81, 0], [0, 0, 9.56]], "electronic_permittivity_tensor": [[3.81, 0, 0], [0, 3.81, 0], [0, 0, 3.89]], "born_charges_e": [{"site": "Cs", "mean": 1.42, "tensor": [[1.48, 0, 0], [0, 1.48, 0], [0, 0, 1.32]]}, {"site": "Li", "mean": 1.1, "tensor": [[0.85, 0, 0], [0, 0.85, 0], [0, 0, 1.59]]}, {"site": "Sc", "mean": 3.4, "tensor": [[3.26, 0, 0], [0, 3.26, 0], [0, 0, 3.67]]}, {"site": "I", "mean": -1.22, "tensor": [[-1.39, 0.37, -0.35], [0.37, -0.97, 0.2], [-0.37, 0.21, -1.32]]}], "infrared_active_frequencies_cm-1": [38, 46, 64, 78, 96, 160, 182, 234, 302], "permittivity_that_each_adds": [0.96, 2.01, 0.0, 0.04, 0.04, 0.03, 0.86, 0.58, 0.02], "other_optical_frequencies_cm-1": [22, 35, 36, 46, 49, 72, 88, 94, 128], "highest_polar_longitudinal_frequency_cm-1": 306}, "structure": {"cell": {"a": 8.154, "c": 6.892}, "sites": [["Cs", "2d", "1/3", "2/3", 0.2553], ["Li", "1a", 0, 0, 0], ["Sc", "1b", 0, 0, 0.5], ["I", "6i", 0.166, 0.834, 0.7437]], "relaxed_in": "r²SCAN+rVV10", "starting_structure": "a calculated one from the Materials Cloud three-dimensional crystals database, as copied in the data set Massive Atomic Diversity"}, "ground_state": {"method": "r²SCAN+rVV10", "program": "dft", "energy_above_hull_meV_per_atom": 0, "magnetic_order": "none"}, "notes_on_the_results": {"notes": ["Of the 4.56 that the ions add to the mean permittivity, 2.01 comes from the vibration at 46 cm⁻¹ (kinetic energy 73% Cs and 26% I), 0.96 from that at 38 cm⁻¹ (75% Cs and 23% I) and 0.86 from that at 182 cm⁻¹ (62% Sc, 26% Li and 12% I). The polar vibrations' mean frequency, weighted by what each adds and taken over inverse squares, is 52 cm⁻¹.", "The lowest optical vibration's kinetic energy is 100% I, and the highest one's 73% Li and 25% Sc.", "The structure's symmetry forbids piezoelectricity."]}, "run_times": {"this_property": ["r²SCAN+rVV10 finite-difference Γ-point phonons with their ground state (10 atoms, 48 k-points): 2.0 min on 16 vCPUs (Intel Xeon).", "r²SCAN DFPT permittivity and Born charges with their ground state (10 atoms, 48 k-points, further k-points of its own for the field's response): 26 s on 16 vCPUs (AMD EPYC).", "Together these used 39 vCPU-minutes."]}}